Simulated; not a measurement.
{"material": "P-42₁c Pd₄S(100) on Pm-3m NbIr₃(110)", "family": "joints between two conductors", "design": {"substrate": "NbIr3", "film": "Pd4S", "fit": 1}, "method": "One abrupt interface between two stoichiometric slabs in vacuum, at 0 K, with the film strained to the substrate. Indices are on the axes of each space group's standard setting. Each crystal was relaxed beforehand in r²SCAN+rVV10 in VASP. The learned potential PET-MAD ranked its faces and endings, and with D3 chose the arrangement, and but for magnetic metals and some other magnets set the film's thinning and inner displacements and each slab's far face, which DFT holds as they are. r²SCAN+rVV10 in our DFT code (PAW, 480 eV, dipole correction) relaxed up to 6 Å on each side of the interface, and the same atoms of each slab alone, for up to three pairs of endings. The values are those of the pair with the highest work of separation less the cost of its two cuts, which is the potential's less what the bare slabs gain in DFT.", "check_against_measurements": {"summary": "The works were compared with published values for 30 pairs. The 6 pairs of solid elements, whose values rest on estimated surface energies, were 0.27 J/m² off (root mean square), but the 24 of a metal on a carbide, nitride or boride, mostly measured as liquid drops and then raised by 28% (the median by which the solid metals' calculated surface energies exceed their liquids' measured surface tensions), were 1.3 J/m² too high on average, and their differences hardly beat predicting none (1.15 against 1.26 J/m²). The work functions of 41 faces, nearly all of elements, were 0.31 eV off, and 0.11 eV too low on average. Works between other compounds, and the distance, are unchecked. About a fifth of the library was added after this comparison: most of its magnets, ordered alloys and semimetals, every crystal of over 24 atoms, and those with Pr, Nd or a noble gas.", "properties": {"work of separation": {"bar": "missed, with an error in a change of 1.18 J/m², against a bar of 0.45 and 1.44 for predicting no change", "least_change_taken_as_resolved": "1.45 J/m²"}, "contact potential": {"bar": "missed, with an error in a change of 0.41 eV, against a bar of 0.30 and 0.82 for predicting no change", "least_change_taken_as_resolved": "0.45 eV"}}}, "warnings": ["Nothing tests how far the two crystals would react in time, or whether this interface could be grown. Other faces, endings or oxygen contents can give very different values."], "caution": "Some of these results are doubtful; see the notes after them.", "substrate": {"formula": "NbIr3", "space_group": "Pm-3m", "lattice_lengths_A": [3.888, 3.888, 3.888], "face": "(110)", "cells_in_the_ending": 1, "outer_planes_before_relaxing": "NbIr, Ir₂ at 1.4 Å, NbIr at 2.7 Å", "on_the_relaxed_bare_face": "each element's outermost atom lies at a depth of 0.0 Å for Ir and 0.0 Å for Nb", "bare_work_function_eV": 3.96}, "film": {"formula": "Pd4S", "space_group": "P-42_1c", "lattice_lengths_A": [5.136, 5.136, 5.599], "face": "(100)", "cells_in_the_ending": 1, "outer_planes_before_relaxing": "Pd, Pd₂ at 0.5 Å, Pd at 1.1 Å, S at 1.8 Å", "on_the_relaxed_bare_face": "each element's outermost atom lies at a depth of 0.0 Å for Pd and 1.4 Å for S", "note": "The lattice lengths are the unstrained crystal's, and the bare levels the strained film's.", "bare_work_function_eV": 4.89}, "fit": "3 cells of Pd₄S(100) on 4 of NbIr₃(110), with [001] along [1-10], in 85.5 Å² and 155 atoms; the film is strained by +0.9% and −1.8% in the plane and +0.7% along its normal", "values": {"work_of_separation_J_per_m2": 4.45, "shortest_distance_across_A": 2.54, "contact_potential_eV": 0.93}, "standard_errors": {}, "definitions": {"work_of_separation_J_per_m2": "The energy to part the interface into two relaxed slabs, with the film still strained.", "shortest_distance_across_A": "The shortest distance between an atom of the substrate and one of the film.", "contact_potential_eV": "The film's work function less the substrate's, on the bare faces that join."}, "search": ["the learned potential PET-MAD, with D3's dispersion, relaxed 32 placings of 4 pairs of endings, and has a work of separation of 4.67 J/m² for this one", "NbIr₃ ends, before relaxing and in one cell of its face, in NbIr, Ir₂ at 1.4 Å, NbIr at 2.7 Å", "Pd₄S ends, before relaxing and in one cell of its face, in Pd, Pd₂ at 0.5 Å, Pd at 1.1 Å, S at 1.8 Å"], "other_endings": ["in the same DFT with NbIr₃ ending in Ir₂, NbIr at 1.4 Å, Ir₂ at 2.7 Å, which ranks 0.23 J/m² behind: contact potential +0.29 eV and work of separation 4.23 J/m², with a bare work function of 4.60 eV for NbIr₃ and Pd–Ir nearest across (its joined cell's furthest atom, of Pd, moved 1.26 Å; less sure, for a rearranged joined cell and the start of a reaction or of mixing)", "in the same DFT with Pd₄S ending in S, Pd at 0.8 Å, Pd₂ at 1.3 Å, Pd at 1.8 Å, which ranks 1.27 J/m² behind: contact potential +1.44 eV and work of separation 3.17 J/m², with a bare work function of 5.40 eV for Pd₄S and S–Ir nearest across (its joined cell's furthest atom, of Pd, moved 1.35 Å; less sure, for a rearranged joined cell, the start of a reaction or of mixing and a slab that may have changed form)"], "bonding": "shortest distance across 2.54 Å (Pd–Nb, the film's atom first); contacts within 1.17 times their covalent radii and 0.7 Å of both atoms' shortest: Pd–Nb 21.1 per nm² at 2.54–2.90 Å, Pd–Ir 28.1 per nm² at 2.68–2.94 Å", "structure": {"cell_A": [[0.0, 5.498, 0.0], [-15.551, 0.0, 0.0], [0.0, 0.0, 40.32]], "symbols": "Ir Ir Nb Ir Ir Ir Nb Ir Ir Ir Nb Ir Ir Ir Nb Ir Ir Ir Nb Ir Ir Ir Nb Ir Ir Ir Nb Ir Ir Ir Nb Ir Ir Ir Nb Ir Ir Ir Nb Ir Ir Ir Nb Ir Ir Ir Nb Ir Ir Ir Nb Ir Ir Ir Nb Ir Ir Ir Nb Ir Ir Ir Nb Ir Ir Ir Nb Ir Ir Ir Nb Ir Ir Ir Nb Ir Ir Ir Nb Ir S Pd Pd Pd Pd S Pd Pd Pd Pd S Pd Pd Pd Pd S Pd Pd Pd Pd S Pd Pd Pd Pd S Pd Pd Pd Pd S Pd Pd Pd Pd S Pd Pd Pd Pd S Pd Pd Pd Pd S Pd Pd Pd Pd S Pd Pd Pd Pd S Pd Pd Pd Pd S Pd Pd Pd Pd S Pd Pd Pd Pd S Pd Pd Pd Pd", "substrate_atoms": 80, "positions_from_the_learned_potential_A": [[-9.72, 4.14, 7.29], [-9.72, 1.36, 7.29], [-11.66, 0.0, 8.45], [-11.66, 2.75, 8.57], [-9.72, 1.37, 9.92], [-9.72, 4.13, 9.92], [-11.66, 2.75, 11.26], [-11.66, 0.0, 11.29], [-9.72, 4.12, 12.65], [-9.72, 1.37, 12.65], [-11.66, 0.0, 14.03], [-11.66, 2.75, 14.03], [-9.72, 1.37, 15.41], [-9.72, 4.13, 15.41], [-11.66, 2.76, 16.77], [-11.66, 0.01, 16.79], [-9.72, 4.14, 18.17], [-9.72, 1.39, 18.17], [-11.66, 0.03, 19.55], [-11.66, 2.75, 19.44], [-5.83, 4.14, 7.29], [-5.83, 1.36, 7.29], [-7.77, 0.0, 8.45], [-7.77, 2.75, 8.57], [-5.83, 1.37, 9.92], [-5.83, 4.13, 9.92], [-7.77, 2.75, 11.26], [-7.78, 0.0, 11.29], [-5.83, 4.12, 12.65], [-5.83, 1.37, 12.65], [-7.78, 0.0, 14.03], [-7.78, 2.75, 14.03], [-5.84, 1.37, 15.4], [-5.84, 4.12, 15.4], [-7.79, 2.75, 16.76], [-7.78, 5.5, 16.78], [-5.82, 4.12, 18.16], [-5.83, 1.38, 18.13], [-7.71, 0.02, 19.5], [-7.74, 2.77, 19.43], [-1.94, 4.14, 7.29], [-1.94, 1.36, 7.29], [-3.89, 0.0, 8.45], [-3.88, 2.75, 8.57], [-1.94, 1.37, 9.92], [-1.94, 4.13, 9.92], [-3.89, 2.75, 11.26], [-3.89, 0.0, 11.29], [-1.94, 4.12, 12.65], [-1.94, 1.37, 12.65], [-3.89, 0.0, 14.03], [-3.89, 2.75, 14.03], [-1.94, 1.37, 15.4], [-1.94, 4.12, 15.41], [-3.89, 2.74, 16.76], [-3.89, 0.0, 16.76], [-1.97, 4.11, 18.15], [-1.95, 1.37, 18.15], [-3.9, 5.46, 19.43], [-3.91, 2.71, 19.44], [-13.6, 4.14, 7.29], [-13.61, 1.36, 7.29], [-15.55, 0.0, 8.45], [-15.55, 2.75, 8.57], [-13.61, 1.37, 9.92], [-13.61, 4.13, 9.92], [-15.55, 2.75, 11.26], [-15.55, 0.0, 11.29], [-13.61, 4.12, 12.65], [-13.61, 1.37, 12.65], [0.0, 0.0, 14.03], [0.0, 2.75, 14.03], [-13.61, 1.37, 15.41], [-13.61, 4.13, 15.41], [-15.54, 2.75, 16.78], [-15.55, 5.5, 16.78], [-13.6, 4.12, 18.15], [-13.61, 1.38, 18.19], [-0.03, 5.49, 19.49], [-0.02, 2.76, 19.44], [-9.74, 3.23, 33.03], [-10.92, 5.04, 32.19], [-11.52, 2.29, 31.94], [-8.93, 1.44, 31.74], [-8.33, 4.19, 31.47], [-7.14, 0.51, 30.59], [-10.61, 3.89, 29.78], [-10.43, 1.13, 29.33], [-7.82, 2.34, 29.18], [-8.13, 5.03, 28.73], [-9.64, 3.04, 27.92], [-11.02, 4.91, 27.22], [-11.46, 2.16, 26.78], [-8.86, 1.16, 26.58], [-8.42, 3.96, 26.12], [-7.02, 0.29, 25.35], [-10.8, 4.01, 24.56], [-10.29, 1.23, 24.24], [-7.68, 2.2, 24.08], [-8.14, 4.98, 23.25], [-9.46, 3.04, 22.96], [-11.58, 0.12, 22.16], [-11.62, 2.89, 22.12], [-9.6, 1.44, 20.89], [-9.56, 4.19, 20.87], [-14.92, 3.23, 33.03], [-0.55, 5.04, 32.19], [-1.16, 2.29, 31.94], [-14.11, 1.44, 31.74], [-13.51, 4.19, 31.47], [-12.32, 0.51, 30.59], [-0.24, 3.89, 29.78], [-0.06, 1.13, 29.33], [-13.0, 2.34, 29.18], [-13.31, 5.03, 28.73], [-14.82, 3.04, 27.92], [-0.66, 4.91, 27.22], [-1.09, 2.16, 26.78], [-14.05, 1.16, 26.58], [-13.61, 3.92, 26.22], [-12.17, 0.28, 25.42], [-0.57, 3.94, 24.62], [-0.15, 1.25, 24.26], [-13.06, 2.0, 24.1], [-13.53, 4.79, 23.68], [-14.8, 2.99, 22.9], [-0.17, 5.19, 22.15], [-1.88, 1.36, 20.91], [-13.73, 1.39, 20.96], [-13.63, 4.12, 20.84], [-4.55, 3.23, 33.03], [-5.74, 5.04, 32.19], [-6.34, 2.29, 31.94], [-3.75, 1.44, 31.74], [-3.14, 4.19, 31.47], [-1.95, 0.51, 30.59], [-5.43, 3.89, 29.78], [-5.25, 1.13, 29.33], [-2.63, 2.34, 29.18], [-2.94, 5.03, 28.73], [-4.46, 3.04, 27.92], [-5.84, 4.91, 27.22], [-6.28, 2.16, 26.78], [-3.68, 1.16, 26.58], [-3.26, 3.89, 26.06], [-1.89, 0.26, 25.41], [-5.65, 4.06, 24.53], [-5.14, 1.28, 24.22], [-2.55, 2.24, 23.54], [-2.98, 5.03, 23.35], [-4.44, 3.28, 22.8], [-5.81, 4.06, 21.0], [-6.96, 1.36, 21.58], [-4.44, 1.1, 21.63], [-2.12, 4.06, 20.89]], "relaxed_positions_A": [[-9.72, 4.14, 7.29], [-9.72, 1.36, 7.29], [-11.66, 0.0, 8.45], [-11.66, 2.75, 8.57], [-9.72, 1.37, 9.92], [-9.72, 4.13, 9.92], [-11.66, 2.75, 11.26], [-11.66, 0.0, 11.29], [-9.72, 4.12, 12.65], [-9.72, 1.37, 12.65], [-11.66, 0.0, 14.03], [-11.66, 2.75, 14.03], [-9.72, 1.38, 15.41], [-9.72, 4.12, 15.41], [-11.65, 2.75, 16.78], [-11.66, 0.01, 16.8], [-9.71, 4.14, 18.18], [-9.71, 1.38, 18.19], [-11.66, 0.04, 19.56], [-11.68, 2.76, 19.45], [-5.83, 4.14, 7.29], [-5.83, 1.36, 7.29], [-7.77, 0.0, 8.45], [-7.77, 2.75, 8.57], [-5.83, 1.37, 9.92], [-5.83, 4.13, 9.92], [-7.77, 2.75, 11.26], [-7.78, 0.0, 11.29], [-5.83, 4.12, 12.65], [-5.83, 1.37, 12.65], [-7.78, 0.0, 14.03], [-7.78, 2.75, 14.03], [-5.84, 1.37, 15.4], [-5.84, 4.12, 15.4], [-7.79, 2.74, 16.79], [-7.78, 5.5, 16.79], [-5.82, 4.12, 18.18], [-5.83, 1.39, 18.13], [-7.71, 0.01, 19.49], [-7.73, 2.78, 19.46], [-1.94, 4.14, 7.29], [-1.94, 1.36, 7.29], [-3.89, 0.0, 8.45], [-3.88, 2.75, 8.57], [-1.94, 1.37, 9.92], [-1.94, 4.13, 9.92], [-3.89, 2.75, 11.26], [-3.89, 0.0, 11.29], [-1.94, 4.12, 12.65], [-1.94, 1.37, 12.65], [-3.89, 0.0, 14.03], [-3.89, 2.75, 14.03], [-1.94, 1.37, 15.4], [-1.94, 4.12, 15.4], [-3.89, 2.74, 16.78], [-3.89, 0.0, 16.77], [-1.97, 4.11, 18.13], [-1.95, 1.37, 18.14], [-3.88, 5.48, 19.44], [-3.9, 2.73, 19.45], [-13.6, 4.14, 7.29], [-13.61, 1.36, 7.29], [-15.55, 0.0, 8.45], [-15.55, 2.75, 8.57], [-13.61, 1.37, 9.92], [-13.61, 4.13, 9.92], [-15.55, 2.75, 11.26], [-15.55, 0.0, 11.29], [-13.61, 4.12, 12.65], [-13.61, 1.37, 12.65], [0.0, 0.0, 14.03], [0.0, 2.75, 14.03], [-13.61, 1.38, 15.41], [-13.6, 4.12, 15.41], [-15.54, 2.75, 16.78], [-15.55, 5.5, 16.78], [-13.6, 4.13, 18.15], [-13.61, 1.37, 18.18], [-0.05, 5.49, 19.5], [-0.02, 2.76, 19.42], [-9.75, 3.24, 33.04], [-10.93, 5.06, 32.21], [-11.54, 2.31, 31.95], [-8.94, 1.46, 31.75], [-8.34, 4.2, 31.49], [-7.15, 0.53, 30.6], [-10.62, 3.91, 29.8], [-10.44, 1.15, 29.34], [-7.83, 2.36, 29.19], [-8.14, 5.05, 28.75], [-9.65, 3.06, 27.93], [-11.04, 4.93, 27.23], [-11.47, 2.18, 26.79], [-8.88, 1.18, 26.6], [-8.43, 3.96, 26.13], [-7.05, 0.29, 25.39], [-10.8, 4.02, 24.61], [-10.32, 1.24, 24.25], [-7.73, 2.17, 24.05], [-8.15, 4.97, 23.31], [-9.48, 3.08, 22.97], [-11.6, 0.14, 22.15], [-11.63, 2.9, 22.13], [-9.6, 1.46, 20.92], [-9.56, 4.2, 20.89], [-14.93, 3.24, 33.04], [-0.56, 5.06, 32.21], [-1.17, 2.31, 31.95], [-14.13, 1.46, 31.75], [-13.52, 4.2, 31.49], [-12.33, 0.53, 30.6], [-0.26, 3.91, 29.8], [-0.07, 1.15, 29.34], [-13.01, 2.36, 29.19], [-13.32, 5.05, 28.75], [-14.84, 3.06, 27.93], [-0.67, 4.93, 27.23], [-1.1, 2.18, 26.79], [-14.06, 1.18, 26.6], [-13.65, 3.92, 26.22], [-12.21, 0.29, 25.45], [-0.6, 3.96, 24.61], [-0.1, 1.27, 24.3], [-13.05, 2.05, 24.12], [-13.53, 4.82, 23.71], [-14.79, 3.01, 22.88], [-0.18, 5.24, 22.16], [-1.89, 1.41, 20.91], [-13.75, 1.4, 20.96], [-13.66, 4.12, 20.85], [-4.57, 3.24, 33.04], [-5.75, 5.06, 32.21], [-6.35, 2.31, 31.95], [-3.76, 1.46, 31.75], [-3.16, 4.2, 31.49], [-1.97, 0.53, 30.6], [-5.44, 3.91, 29.8], [-5.26, 1.15, 29.34], [-2.65, 2.36, 29.19], [-2.96, 5.05, 28.75], [-4.47, 3.06, 27.93], [-5.85, 4.93, 27.23], [-6.29, 2.18, 26.79], [-3.69, 1.18, 26.6], [-3.26, 3.92, 26.08], [-1.9, 0.29, 25.39], [-5.69, 4.02, 24.56], [-5.18, 1.25, 24.25], [-2.58, 2.14, 23.64], [-3.0, 4.93, 23.3], [-4.46, 3.21, 22.85], [-5.75, 4.0, 21.0], [-6.96, 1.29, 21.58], [-4.43, 1.06, 21.66], [-2.08, 4.11, 20.86]], "largest_force_eV_per_A": 0.023}, "notes_on_the_results": {"warnings": ["The joined cell has rearranged, moving an atom of Pd in Pd₄S by 1.4 Å, and another search could end elsewhere.", "The crystals have begun to react or mix, and the values include that. These atoms have lost at least half of their shortest bonds to their own crystal, and are bonded to the other: 3 Pd of Pd₄S (from S to Nb)."]}, "run_times": ["structure search with the learned potential PET-MAD and D3 (155 atoms): 552 s on 16 vCPUs (AMD EPYC).", "r²SCAN+rVV10 relaxation of a slab in our DFT code, 7 runs (75 to 155 atoms): 65 to 1,123 s each on 16 vCPUs (AMD EPYC, Intel Xeon).", "r²SCAN+rVV10 single point of a slab in our DFT code, 7 runs (75 to 155 atoms): 46 to 501 s each on 16 vCPUs (AMD EPYC, Intel Xeon)."]}